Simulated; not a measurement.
{"formula": "Mg6NiO8", "space_group": "Fm-3m", "property": "shifts of the vibrations at Γ with pressure", "method": {"name": "harmonic modes at Γ, from force constants by perturbation theory in r²SCAN+U, in cells with 2% less and more volume, with the shape and atoms relaxed", "program": "The DFT code, with our own scripts for the modes and their slopes", "known_error": "In our tests on 14 insulators without moments, half of 62 measured slopes, all under 10 cm⁻¹ per GPa, were met within 0.4, and nine in ten within 1.1."}, "notes": ["A Grüneisen parameter is −d ln ν/d ln V, and a slope is that times the frequency over the bulk modulus, both at zero pressure and 0 K.", "Polar modes are taken at their transverse frequencies.", "In our tests, two codes' Grüneisen parameters differed by up to 0.15 for lines above 170 cm⁻¹, and mostly by up to 0.4 for those from 90 to 150, and none under 90 was compared.", "The remaining notes are on the crystal's structure and ground state.", "In a compound of low-spin Fe, Co or Ni without moments, the gap in r²SCAN+U can be too wide as well as too narrow."], "values": {"highest_mode_slope_cm-1_per_GPa": 4.2, "highest_mode_gruneisen_parameter": 1.11, "least_gruneisen_parameter_of_modes_from_50_cm-1": 0.52, "modes": [{"frequency_cm-1": 234, "symmetry": "T2u", "allowed_in": "neither Raman nor infrared", "gruneisen_parameter": 1.5, "slope_cm-1_per_GPa": 2.2, "kinetic_energy_and_motion": "Mg 95%"}, {"frequency_cm-1": 279, "symmetry": "T1u", "allowed_in": "infrared", "gruneisen_parameter": 0.52, "slope_cm-1_per_GPa": 0.9, "kinetic_energy_and_motion": "Mg 39%, Ni 39%, O 23%"}, {"frequency_cm-1": 297, "symmetry": "T2u", "allowed_in": "neither Raman nor infrared", "gruneisen_parameter": 1.53, "slope_cm-1_per_GPa": 2.9, "kinetic_energy_and_motion": "Mg 90%"}, {"frequency_cm-1": 300, "symmetry": "Eu", "allowed_in": "neither Raman nor infrared", "gruneisen_parameter": 1.95, "slope_cm-1_per_GPa": 3.8, "kinetic_energy_and_motion": "Mg 100%"}, {"frequency_cm-1": 387, "symmetry": "T1u", "allowed_in": "infrared", "gruneisen_parameter": 1.31, "slope_cm-1_per_GPa": 3.3, "kinetic_energy_and_motion": "Mg 85%"}, {"frequency_cm-1": 389, "symmetry": "T1g", "allowed_in": "neither Raman nor infrared", "gruneisen_parameter": 2.05, "slope_cm-1_per_GPa": 5.1, "kinetic_energy_and_motion": "O 100%"}, {"frequency_cm-1": 392, "symmetry": "T2g", "allowed_in": "Raman", "gruneisen_parameter": 1.76, "slope_cm-1_per_GPa": 4.4, "kinetic_energy_and_motion": "O 100%"}, {"frequency_cm-1": 435, "symmetry": "T1u", "allowed_in": "infrared", "gruneisen_parameter": 1.36, "slope_cm-1_per_GPa": 3.8, "kinetic_energy_and_motion": "Mg 88%"}, {"frequency_cm-1": 456, "symmetry": "T1u", "allowed_in": "infrared", "gruneisen_parameter": 2.0, "slope_cm-1_per_GPa": 5.9, "kinetic_energy_and_motion": "O 71%, Mg 28%"}, {"frequency_cm-1": 478, "symmetry": "Eg", "allowed_in": "Raman", "gruneisen_parameter": 0.62, "slope_cm-1_per_GPa": 1.9, "kinetic_energy_and_motion": "O 100%; stretches Ni–O"}, {"frequency_cm-1": 500, "symmetry": "T2u", "allowed_in": "neither Raman nor infrared", "gruneisen_parameter": 1.85, "slope_cm-1_per_GPa": 6.0, "kinetic_energy_and_motion": "O 85%, Mg 15%"}, {"frequency_cm-1": 563, "symmetry": "T1u", "allowed_in": "infrared", "gruneisen_parameter": 1.21, "slope_cm-1_per_GPa": 4.4, "kinetic_energy_and_motion": "O 96%"}, {"frequency_cm-1": 572, "symmetry": "A2u", "allowed_in": "neither Raman nor infrared", "gruneisen_parameter": 0.92, "slope_cm-1_per_GPa": 3.4, "kinetic_energy_and_motion": "Mg 100%"}, {"frequency_cm-1": 580, "symmetry": "A1g", "allowed_in": "Raman", "gruneisen_parameter": 0.6, "slope_cm-1_per_GPa": 2.2, "kinetic_energy_and_motion": "O 100%; stretches Ni–O"}, {"frequency_cm-1": 586, "symmetry": "T1u", "allowed_in": "infrared", "gruneisen_parameter": 0.76, "slope_cm-1_per_GPa": 2.9, "kinetic_energy_and_motion": "O 48%, Ni 39%; stretches Ni–O"}, {"frequency_cm-1": 592, "symmetry": "T2g", "allowed_in": "Raman", "gruneisen_parameter": 1.11, "slope_cm-1_per_GPa": 4.2, "kinetic_energy_and_motion": "O 100%"}], "bulk_modulus_GPa": 155}, "structure": {"cell": {"a": 8.327}, "sites": [["Mg", "24d", 0, 0.25, 0.25], ["Ni", "4a", 0, 0, 0], ["O", "8c", 0.25, 0.25, 0.25], ["O", "24e", 0.2275, 0, 0]], "relaxed_in": "r²SCAN+U (U = 2.4 eV on Ni)", "starting_structure": "a calculated one from the Alexandria database"}, "ground_state": {"method": "r²SCAN+U", "program": "dft", "energy_above_hull_meV_per_atom": 0, "magnetic_order": "none"}, "notes_on_the_results": {"notes": ["A separate calculation of its harmonic spectrum, by frozen waves, found no imaginary mode at its own wavevectors."]}, "run_times": {"this_property": ["r²SCAN+U relaxation in a fixed cell, 3 runs (15 atoms, 7×7×7 k-mesh): from 5 s to 7 s (both of those: 3 steps) on 16 vCPUs (AMD EPYC), summing to 18 s.", "r²SCAN+U DFPT Γ-point phonons with their ground state, 3 runs (15 atoms, 5×5×5 k-mesh): 2.5 to 2.7 min each on 16 vCPUs (AMD EPYC), summing to 7.8 min.", "Together these used 2.2 vCPU-hours."]}}